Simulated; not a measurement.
{"formula": "KCoF6", "space_group": "R-3m", "property": "relaxed structure and formation energy", "method": {"name": "r²SCAN+U (U = 2.3 eV on Co)", "program": "dft", "known_error": "On oxides and halides with a U in our tests, it missed measured formation enthalpies by 0.03 eV per atom and volumes by 1% on average. Its competing phases and elements may have used any of our builds. Put on one zero, their energies agreed within 0.13 meV per atom in nine of ten, but about one magnetic run in fifty ended in another state."}, "notes": ["The hull is built from a list of measured and predicted phases of these elements, in the same method. Most of those were relaxed by a learned potential and then loosely by DFT, which in a few left the potential's cell as it was.", "The energies of the metals with a U, and of O₂, F₂ and Cl₂, each have a shift that is fitted to measured formation enthalpies.", "In our tests on fluorides of Cr and Co, the method favoured the metal's higher valence by about 0.2 eV per metal atom, which bears on the energy above the hull.", "The formation energy is relative to bcc K, Co's fitted energy and F₂'s fitted energy.", "Its gap is called direct or indirect in the zone of the magnetic cell, which is twice as large as the crystal's primitive cell and folds its bands.", "In our tests on five chlorides and bromides, the gap in r²SCAN with a U was up to 1.5 eV too narrow. We have tested no fluoride, whose gap may be several eV too narrow.", "r²SCAN+U can choose the wrong magnetic order, or give one to a crystal that really has none."], "caution": "Some of these results are doubtful; see the notes after them.", "structure": {"cell": {"a": 7.356, "c": 7.026}, "sites": [["K", "3a", 0, 0, 0], ["Co", "3b", 0, 0, 0.5], ["F", "18h", 0.1116, 0.8884, 0.6451]], "relaxed_in": "r²SCAN+U (U = 2.3 eV on Co)", "before_relaxation": {"source": "a calculated one from the Open Quantum Materials Database", "space_group": "R-3m", "cell": {"a": 6.966, "c": 6.667}, "sites": [["K", "3a", 0, 0, 0], ["Co", "3b", 0, 0, 0.5], ["F", "18h", 0.1184, 0.8816, 0.6547]]}}, "values": {"formation_energy_eV_per_atom": -1.955, "energy_above_hull_meV_per_atom": 0, "band_gap_eV": 1.4, "gap_is_direct": true, "least_direct_gap_eV": 1.4, "density_g_per_cm3": 3.21, "volume_Å3_per_atom": 13.72, "magnetic_order": "antiferromagnetic", "kind_of_order_is_decided_in_this_method": true, "net_moment_μB_per_formula_unit": 0.0, "dimensions_of_bonding": 3, "is_polar": false, "nearest_neighbours_Å": {"Co–F": 1.75, "K–F": 2.83}, "neighbours": {"K": "12 F (6 at 2.83 and 6 at 2.87 Å)", "Co": "6 F at 1.75 Å [CoF₆ octahedron]", "F": "1 Co at 1.75 Å and 2 K at 2.83 and 2.87 Å"}, "shortest_distances_of_other_pairs_Å": {"K–Co": 3.51}, "lowest_mixture_of_other_formulas": [{"formula": "KCoF5", "space_group": "Pmc2_1", "share_of_atoms": 0.875, "formation_energy_eV_per_atom": -2.218, "structure_is_by_analogy": true}, {"formula": "F2", "share_of_atoms": 0.125}], "energy_above_that_mixture_meV_per_atom": -15}, "notes_on_the_results": {"notes": ["DFT reaches this structure both by itself and after a learned potential has taken the relaxation's first steps. No distortion of lower symmetry was looked for, except any that an order of spins or orbitals brings, so the crystal may be unstable against one.", "Another structure of this formula, one built by analogy with a form of KRhF₆, in space group R-3, lies 2 meV per atom below the crystal, which counts as a tie, and its volume is about 2% smaller.", "Occupations of the d shells' natural orbitals, out of 1 for each spin, with U = 2.3 eV on Co: Co, majority 1.00, 0.99 × 2, 0.58 × 2 and minority 1.00, 0.48 × 2, 0.31 × 2.", "The electrons with a U may settle in several states, and this is the lowest that a search found in this cell."]}, "run_times": {"relaxation_and_ground_state": ["The learned potential PET-OMat, first guess at the structure, which DFT may not use (8 atoms): 9 s on 4 vCPUs (AMD EPYC).", "r²SCAN+U single point, 26 runs (spin-polarised): from 7 s to 97 s (both of those: 8 atoms, 100 k-points) on 4 vCPUs (Intel Xeon), summing to 8.3 min.", "r²SCAN+U single point, 3 runs (spin-polarised): from 5 s (16 atoms, 80 k-points, light settings) to 1.8 min (8 atoms, 10×10×10 k-mesh) on 16 vCPUs, summing to 2.0 min.", "r²SCAN+U search for the lowest filling of the orbitals, 4 runs (spin-polarised, light settings): from 13 s (16 atoms, 16 k-points) to 85 s (8 atoms, 3×3×3 k-mesh) on 4 vCPUs (Intel Xeon), summing to 2.9 min.", "r²SCAN+U single point, 5 runs (8 atoms): from 8 s (4×4×4 k-mesh, light settings) to 90 s (100 k-points, spin-polarised) on 4 vCPUs (Intel Xeon), summing to 4.4 min.", "r²SCAN+U relaxation, 2 runs (8 atoms, spin-polarised, 6 steps): 16 s (5×5×5 k-mesh) and 17 s (100 k-points) on 4 vCPUs (Intel Xeon).", "r²SCAN+U relaxation, 2 runs (8 atoms, spin-polarised, 7 steps): 23 s (10×10×10 k-mesh) and 31 s (320 k-points) on 16 vCPUs (Intel Xeon).", "r²SCAN+U single point with band energies, 2 runs (16 atoms, 175 k-points, spin-polarised): 9 s (bands at 20 k-points) and 19 s (bands at 61 k-points) on 16 vCPUs (Intel Xeon).", "Together these used 2.0 vCPU-hours."]}}